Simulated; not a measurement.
{"formula": "Ba4MgSi2N6", "space_group": "Fddd", "property": "point defect", "of": {"defect": "C on N's site", "site": ["N", "16f", 0.125, 0.5099, 0.125]}, "method": {"name": "HSE06 supercell at one k-point, with the atoms held where r²SCAN left them after a search in PBEsol, and corrected for its size", "program": "VASP 6.6.1, with our DFT code for the band gap and the permittivities, and pydefect 0.10.1 for the correction", "known_error": "Only two deep acceptors' levels were checked, which were 0.06 and 0.13 eV deeper than measured."}, "notes": ["Only the nearest neighbours are listed, so longer bonds may be left out.", "The remaining notes are on the crystal's structure and ground state.", "The gap in r²SCAN is typically 20 to 30% too narrow, by our tests."], "caution": "Some of these results are doubtful; see the notes after them.", "structure": {"origin_choice": 2, "cell": {"a": 7.89, "b": 11.363, "c": 20.414}, "sites": [["Ba", "16g", 0.125, 0.125, 0.2938], ["Ba", "16g", 0.125, 0.125, 0.4749], ["Mg", "8a", 0.125, 0.125, 0.125], ["Si", "16e", 0.4671, 0.125, 0.125], ["N", "16f", 0.125, 0.5099, 0.125], ["N", "32h", 0.0855, 0.3705, 0.4431]], "relaxed_in": "r²SCAN", "starting_structure": "a calculated one from the Materials Project"}, "values": {"host_band_gap_eV": 2.56, "stable_charges": [1, 0, -1], "transition_levels": [{"charges": "+1/0", "above_valence_band_eV": 0.22, "below_conduction_band_eV": 2.34}, {"charges": "0/-1", "above_valence_band_eV": 1.09, "below_conduction_band_eV": 1.46}]}, "ground_state": {"method": "r²SCAN", "program": "our DFT code", "energy_above_hull_meV_per_atom": 0, "magnetic_order": "none"}, "notes_on_the_results": {"notes": ["Charges from +1 to −1 were calculated, in a supercell of 78 atoms whose images lie 11.4 Å apart. There, at one mean-value k-point, away from Γ, VASP relaxed ten defect structures with PBEsol, and then, with r²SCAN, the best at each charge that the defect held. A relaxation stops, often at its first step in the second functional, once it is predicted to gain under 4 meV more in the first or 8 meV in the second, and that gain is counted. One that runs out of steps may have up to 50 meV left. The size correction (after Kumagai and Oba) uses a static permittivity of 19 to 26 by axis. Of two sites it is on the one that is lowest at a charge of −1, by 0.52 eV in PBEsol. Its other charges were started only there, and on another site its levels may differ.", "VASP then ran HSE06 on four of the defect's structures and on the perfect cell, with the atoms held. Those are the states that were stable in r²SCAN or might become so, and the hybrid hasn't tested any other charge. The valence-band top is the perfect cell's highest level, moved by r²SCAN's step from its k-point to the true top, and the gap of 2.6 eV is HSE06's by our DFT code.", "As the Fermi level rises through the gap, the defect's charge goes from +1 to 0, then −1. (+1/0) lies 0.22 eV above the valence-band top and 2.34 eV below the conduction-band bottom. (0/−1) lies 1.09 eV above the valence-band top and 1.46 eV below the conduction-band bottom.", "Counting from the valence-band top, the study from r²SCAN's energies, in the same gap, has (+1/0) at 0.34 eV; (0/−1) at 1.20 eV.", "At a charge of −1, it has 2 Si at 1.89 Å, where N had 2 Si at 1.81 Å. At a charge of 0, with one unpaired electron and 56% of the atoms' spin on one C, it has 2 Si at 1.92 Å, where N had 2 Si at 1.81 Å. At a charge of +1, it has 2 Si at 1.91 Å, where N had 2 Si at 1.81 Å.", "HSE06 often makes so wide a gap too narrow, by a few tenths of an eV or, in the widest, by over 2 eV, so levels may lie further from one edge or both than is given, and one just inside the true gap may be missed."]}, "run_times": {"this_property": ["Our DFT code, r²SCAN single point (26 atoms, 24 k-points): 19 s on 4 vCPUs (AMD EPYC).", "Our DFT code, HSE06 single point with band energies (26 atoms, 24 k-points, bands at 3 k-points): 3.1 min on 16 vCPUs (AMD EPYC).", "Our DFT code, r²SCAN single point with band energies (26 atoms, 63 k-points, bands at 4 k-points): 8 s on 16 vCPUs (AMD EPYC).", "Our DFT code, r²SCAN DFPT Γ-point phonons, permittivity and Born charges with their ground state (26 atoms, 45 k-points, further k-points of its own for the field's response): 74 s on 16 vCPUs (AMD EPYC).", "pydefect, finite-size charge corrections, 17 runs: 2 to 5 s each on 4 vCPUs, summing to 45 s.", "Its runs, timed or not, include those on the perfect crystal, and the semilocal search for the defect's structures."]}}